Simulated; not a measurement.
{"formula": "Rb2HfI2Cl4", "space_group": "I4/mmm", "property": "electric field gradients and quadrupole couplings", "method": {"name": "r²SCAN+rVV10", "program": "dft", "known_error": "In our tests on 74 crystals, 83 quadrupole couplings of various elements lay typically 10% from the measured ones, and within 25% four times in five, though small ones can be far off."}, "notes": ["The gradients are for atoms at rest. Vzz is the tensor's principal value of largest size. A coupling is the size of eQVzz/h, for the isotope's tabulated quadrupole moment Q (Stone, IAEA, INDC(NDS)-0833, 2021).", "Spin–orbit coupling is left out, which can move the gradients at and beside Hf and I. In our tests it moved some heavy elements' by next to nothing, and Bi's in Bi₂Se₃ by over half.", "The remaining notes are on the crystal's structure and ground state.", "The gap of a halide in r²SCAN+rVV10 is typically 25 to 35% too narrow, by our tests.", "With spin–orbit coupling a gap in r²SCAN+rVV10 is usually too narrow, so it needn't be nearer the real one than the gap without."], "structure": {"cell": {"a": 7.471, "c": 10.726}, "sites": [["Rb", "4d", 0, 0.5, 0.25], ["Hf", "2a", 0, 0, 0], ["I", "4e", 0, 0, 0.2668], ["Cl", "8h", 0.2308, 0.2308, 0]], "relaxed_in": "r²SCAN+rVV10", "starting_structure": "a calculated one from the Alexandria database"}, "values": {"sites": {"Rb": {"Vzz_1e21_V_per_m2": 1.51, "asymmetry": 0.0, "isotope": "87Rb", "quadrupole_coupling_size_MHz": 4.88, "highest_NQR_line_MHz": 2.44}, "Hf": {"Vzz_1e21_V_per_m2": 20.8, "asymmetry": 0.0, "isotope": "177Hf", "quadrupole_coupling_size_MHz": 1695, "highest_NQR_line_MHz": 363}, "I": {"Vzz_1e21_V_per_m2": 20.9, "asymmetry": 0.0, "isotope": "127I", "quadrupole_coupling_size_MHz": 348, "highest_NQR_line_MHz": 104}, "Cl": {"Vzz_1e21_V_per_m2": 4.46, "asymmetry": 0.17, "Vzz_axis": "at right angles to c (towards a neighbouring Hf)", "isotope": "35Cl", "quadrupole_coupling_size_MHz": 8.81, "highest_NQR_line_MHz": 4.43}}}, "ground_state": {"method": "r²SCAN+rVV10", "program": "dft", "energy_above_hull_meV_per_atom": 20, "magnetic_order": "none"}, "notes_on_the_results": {"notes": ["By Löwdin's projections, Cl's p orbital along the axis of Vzz holds 1.77 electrons, and the two across it 1.87 each on average. These counts move charge from anions to cations, so they compare only between sites with like neighbours, and to about 0.03 electron. In our tests an imbalance of under 0.2 electron followed the gradient poorly."]}, "run_times": {"this_property": ["r²SCAN+rVV10 single point with electric field gradients (9 atoms, 5×5×5 k-mesh): 20 s on 4 vCPUs (Intel Xeon).", "r²SCAN+rVV10 single point (9 atoms, 5×5×5 k-mesh): 30 s on 4 vCPUs (Intel Xeon).", "Together these used 3.3 vCPU-minutes."]}}